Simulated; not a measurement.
{"material": "amorphous SiO₂/largely crystalline HfO₂ with an oxide layer of 75% W and 25% Sr", "family": "dipole layers between amorphous silica and largely crystalline hafnia", "design": {"dopant": "W", "codopant": "Sr", "share": 25}, "added_cations_1e14_per_cm2": {"Sr": 1.81, "W": 5.44}, "method": "Learned potentials made this structure. NEP89 quenched the two films, and PET-MAD relaxed them, and then, with every mass set to 25 u, melted the middle of the stack at 5000 K, held it at 3200 K for 4.5 ps, cooled it to 1400 K in 9 ps and then to 100 K, and relaxed it. r²SCAN at 500 eV (PAW, Γ point, dipole correction) then relaxed it for up to 12 steps, towards 0.12 eV/Å. Atoms tagged 0 stayed where the potentials put them, and those tagged 2 moved as one body. The undoped stacks' and crystalline oxides' values were calculated beforehand in the DFT code, with the same PAW files. A threshold shift is the vacuum step of a blank, which is the same stack with a layer of HfO₂, less this stack's.", "check_against_measurements": "This method missed its check: for six elements, differences between mean shifts were 0.32 V off, where 0.25 was allowed and predicting no change gives 0.44. That supports a large change's direction, and not its size. The other quantities are unchecked. Measured with Sr alone, in other stacks: the most negative of five caps of unknown dose (Kirsch et al., Applied Physics Letters, 2008), whose shifts were 0.25 to 0.6 V in size (Sivasubramani et al., VLSI Symposium 2007). No measured shift was compared for W.", "limits": "There is no silicon channel, gate metal or fixed charge, and the layer was put at the interface by hand. The potentials have no explicit long-range electrostatics. PET-MAD's energies favour large dipoles more than r²SCAN's do, so it probably exaggerates differences between layers. The slab's free faces can set its gap. The melt's height is fixed by an assumed volume for each oxide, which the added thickness mostly repeats.", "note": "This is one small glass. Its step scatters from glass to glass by 0.6 to 1.2 V, depending on the layer, so only the mean of many is a prediction. A state's shares are as the DFT code divides it among the atoms, and another division would give other shares.", "zero_of_the_shifts": "The blank only adds HfO₂ to HfO₂, which should shift nothing, yet its vacuum step lies 0.26 ± 0.05 V from that of the stack with no layer, for an unknown cause. So the zero of these shifts is unsure by about that much, and those from the blank were mostly more negative than the measured ones.", "threshold_shift_of_all_cells_V": {"mean": -0.501, "standard_error": 0.077, "cells": 128, "mean_from_the_stack_with_no_layer": -0.236}, "r2SCAN": {"vacuum_step_hafnia_less_silica_eV": -2.374, "slab_gap_eV": 1.757, "highest_filled_state_shares": {"Si": 0.04, "O": 0.96, "Hf": 0.0, "Sr": 0.0, "W": 0.0}, "lowest_empty_state_shares": {"Si": 0.0, "O": 0.37, "Hf": 0.07, "Sr": 0.0, "W": 0.55}, "threshold_shift_V": 0.956, "largest_force_left_eV_per_angstrom": 0.049, "dopants": {"Sr": {"effective_coordination_number": 5.1, "oxygen_bond_angstrom": 2.574, "share_of_its_oxygens_on_Si": 0.2, "share_of_its_oxygens_on_Hf": 0.5}, "W": {"effective_coordination_number": 4.85, "oxygen_bond_angstrom": 1.86, "share_of_its_oxygens_on_Si": 0.06, "share_of_its_oxygens_on_Hf": 0.81}}, "Si_O_Si_bridges": 46, "oxygens_on_one_Si": 5, "O_O_bonds": 0}, "structure_from_the_learned_potentials": {"cell_angstrom": [10.5, 10.5, 30.0], "elements": "Si O O Si Si Si Si O O Si Si O Si O O O O O O Si O O Si O O O O Si O Si O Si O O O O O O Si O O O Si O Si O Si Si O Si O Si Si O O Si O O O O O O O Si O Si O O O O O O O O O Hf Hf Hf O O O Hf O Hf O Hf O Hf Hf Hf O O O Hf O O Hf Hf O O Hf Hf O O O Hf O O Hf O O Hf O O O O O Hf Hf O O Hf O O Hf O O Hf Hf O O O O O O O O O O O Hf O O O O O O O O O O Sr O W W O W O O W O O O O W O Sr W O O O O", "tags": "0001100000110101011101100110010111110111010011111000110111100100101010101212122222122221221121121121212111221112112121221122122221112112112111221111111111111111111111111111", "positions_angstrom": [[0.76, 0.581, 5.749], [4.452, 4.374, 7.915], [8.65, 3.185, 6.638], [4.002, 3.448, 11.967], [9.47, 5.16, 10.274], [4.683, 7.5, 6.448], [5.706, 1.906, 5.841], [0.191, 9.733, 6.456], [2.17, 0.05, 5.096], [8.631, 1.666, 6.049], [6.541, 6.795, 10.562], [4.85, 6.896, 10.139], [9.533, 9.768, 7.598], [1.544, 5.58, 14.65], [4.379, 6.017, 5.835], [9.907, 4.027, 11.42], [1.183, 1.844, 6.674], [1.755, 0.291, 10.825], [8.092, 5.837, 10.73], [8.226, 0.591, 12.104], [5.341, 3.475, 5.577], [5.702, 10.07, 9.096], [6.486, 4.88, 12.956], [3.704, 10.429, 7.351], [3.813, 7.754, 7.804], [4.379, 10.01, 11.319], [0.129, 6.32, 10.175], [9.352, 4.511, 7.242], [2.787, 3.875, 5.938], [2.482, 5.848, 13.34], [4.206, 8.718, 5.458], [9.169, 3.458, 12.742], [10.337, 9.905, 9.03], [8.036, 4.501, 13.157], [8.29, 2.108, 12.587], [6.881, 0.427, 11.258], [7.197, 1.58, 5.298], [6.692, 8.401, 11.032], [3.28, 4.267, 9.024], [6.089, 6.078, 12.008], [8.646, 0.603, 7.291], [3.965, 3.845, 10.411], [1.56, 3.396, 6.885], [2.054, 3.38, 8.431], [3.537, 7.123, 9.279], [2.973, 4.423, 12.753], [1.118, 7.338, 10.911], [3.326, 0.716, 10.96], [2.36, 7.969, 10.069], [7.62, 7.162, 7.597], [9.89, 1.242, 5.056], [4.726, 0.668, 8.381], [5.896, 9.756, 10.69], [3.487, 1.905, 12.065], [8.622, 8.436, 7.594], [0.296, 10.1, 10.566], [6.962, 6.862, 8.98], [3.824, 1.331, 9.536], [2.826, 9.161, 15.611], [9.582, 4.357, 8.838], [0.354, 4.46, 6.606], [0.323, 8.689, 11.404], [4.675, 0.869, 5.122], [4.265, 4.461, 6.29], [9.616, 0.397, 11.319], [3.661, 10.243, 5.726], [2.682, 5.746, 9.155], [8.454, 5.859, 7.013], [1.538, 6.695, 12.337], [5.608, 1.663, 7.458], [5.503, 3.591, 12.607], [6.298, 7.531, 6.71], [4.361, 3.889, 19.137], [6.439, 1.685, 24.942], [7.432, 8.495, 21.376], [5.001, 1.684, 23.416], [6.282, 8.339, 18.278], [10.256, 5.179, 23.412], [6.113, 10.433, 23.129], [8.884, 5.178, 24.88], [3.587, 6.939, 22.937], [10.251, 1.683, 23.413], [9.878, 5.016, 21.269], [4.998, 8.685, 23.422], [3.585, 10.437, 22.934], [7.586, 10.432, 24.514], [8.845, 3.424, 22.929], [2.292, 4.822, 16.285], [7.589, 6.932, 24.514], [7.589, 3.429, 24.512], [1.778, 10.425, 19.369], [9.322, 10.084, 15.789], [3.627, 8.689, 24.894], [8.578, 6.987, 20.761], [1.704, 3.287, 19.33], [8.839, 6.934, 22.93], [3.309, 10.46, 20.832], [8.381, 10.104, 20.914], [1.187, 8.684, 24.941], [7.362, 5.312, 20.662], [2.336, 6.934, 24.519], [8.468, 3.356, 20.907], [6.122, 3.432, 23.121], [1.026, 5.258, 17.858], [5.229, 6.782, 19.432], [3.244, 3.431, 20.819], [0.872, 3.431, 23.121], [6.444, 5.18, 24.942], [0.623, 1.559, 19.535], [2.511, 7.436, 19.118], [8.948, 7.706, 14.747], [2.338, 3.432, 24.515], [1.473, 3.025, 15.957], [4.664, 8.808, 21.225], [0.865, 6.934, 23.128], [7.209, 9.54, 16.77], [0.863, 10.435, 23.128], [3.608, 7.148, 20.812], [2.334, 10.435, 24.518], [8.879, 8.684, 24.885], [10.399, 6.697, 19.575], [8.61, 0.559, 17.363], [3.629, 1.684, 24.89], [3.594, 3.43, 22.933], [4.964, 6.528, 15.275], [6.114, 6.935, 23.131], [1.192, 5.181, 24.941], [10.25, 8.684, 23.414], [5.005, 5.181, 23.418], [5.919, 7.157, 16.843], [0.067, 1.454, 17.391], [8.666, 2.137, 15.934], [8.835, 10.434, 22.927], [9.72, 3.578, 19.271], [2.198, 1.674, 21.092], [6.439, 8.683, 24.944], [6.855, 1.75, 17.951], [1.022, 8.686, 17.516], [1.186, 1.687, 24.943], [9.965, 1.788, 21.205], [0.872, 8.584, 19.634], [4.184, 4.578, 15.913], [3.633, 5.183, 24.886], [8.879, 1.678, 24.887], [6.597, 3.243, 19.989], [10.163, 3.175, 14.01], [8.123, 10.091, 13.415], [6.23, 5.265, 14.508], [9.981, 8.71, 21.19], [3.664, 6.829, 13.787], [6.589, 4.895, 17.928], [0.737, 8.792, 14.297], [4.8, 1.759, 21.263], [6.044, 1.393, 19.603], [2.805, 8.414, 17.203], [2.027, 5.233, 20.733], [0.048, 2.025, 15.481], [4.257, 9.093, 18.029], [6.271, 8.27, 14.584], [7.848, 9.032, 14.932], [3.173, 6.736, 16.613], [4.609, 5.166, 21.291], [6.776, 10.181, 19.446], [0.74, 0.752, 14.524], [0.568, 4.921, 19.58], [2.171, 8.704, 21.194], [6.438, 3.385, 16.042], [5.824, 4.992, 19.48], [7.446, 1.427, 21.027], [9.504, 0.001, 19.174], [4.411, 0.828, 19.139], [7.962, 7.608, 18.978]]}, "structure_after_r2SCAN": {"cell_angstrom": [10.5, 10.5, 30.0], "elements": "Si O O Si Si Si Si O O Si Si O Si O O O O O O Si O O Si O O O O Si O Si O Si O O O O O O Si O O O Si O Si O Si Si O Si O Si Si O O Si O O O O O O O Si O Si O O O O O O O O O Hf Hf Hf O O O Hf O Hf O Hf O Hf Hf Hf O O O Hf O O Hf Hf O O Hf Hf O O O Hf O O Hf O O Hf O O O O O Hf Hf O O Hf O O Hf O O Hf Hf O O O O O O O O O O O Hf O O O O O O O O O O Sr O W W O W O O W O O O O W O Sr W O O O O", "tags": "0001100000110101011101100110010111110111010011111000110111100100101010101212122222122221221121121121212111221112112121221122122221112112112111221111111111111111111111111111", "positions_angstrom": [[0.76, 0.581, 5.749], [4.452, 4.374, 7.915], [8.65, 3.185, 6.638], [3.917, 3.499, 11.989], [9.396, 5.2, 10.241], [4.683, 7.5, 6.448], [5.706, 1.906, 5.841], [0.191, 9.733, 6.456], [2.17, 0.05, 5.096], [8.631, 1.666, 6.049], [6.489, 6.832, 10.557], [4.815, 6.89, 10.113], [9.533, 9.768, 7.598], [1.426, 5.698, 14.635], [4.379, 6.017, 5.835], [9.844, 4.123, 11.434], [1.183, 1.844, 6.674], [1.735, 0.33, 10.82], [7.986, 5.791, 10.719], [8.213, 0.648, 12.121], [5.341, 3.475, 5.577], [5.696, 10.087, 9.118], [6.383, 4.97, 12.98], [3.704, 10.429, 7.351], [3.813, 7.754, 7.804], [4.363, 10.06, 11.344], [-0.01, 6.418, 10.099], [9.352, 4.511, 7.242], [2.787, 3.875, 5.938], [2.362, 5.891, 13.303], [4.206, 8.718, 5.458], [9.094, 3.569, 12.745], [10.316, 9.927, 9.041], [7.914, 4.537, 13.203], [8.327, 2.154, 12.626], [6.865, 0.479, 11.282], [7.197, 1.58, 5.298], [6.644, 8.435, 11.055], [3.269, 4.281, 9.015], [6.028, 6.161, 12.023], [8.646, 0.603, 7.291], [3.916, 3.897, 10.435], [1.56, 3.396, 6.885], [2.054, 3.38, 8.431], [3.5, 7.129, 9.264], [2.876, 4.439, 12.802], [1.045, 7.36, 10.853], [3.307, 0.757, 10.955], [2.312, 7.976, 10.04], [7.62, 7.162, 7.597], [9.89, 1.242, 5.056], [4.726, 0.668, 8.381], [5.877, 9.801, 10.712], [3.438, 1.944, 12.071], [8.622, 8.436, 7.594], [0.28, 10.132, 10.568], [6.972, 6.938, 8.996], [3.825, 1.354, 9.532], [2.569, 9.431, 15.578], [9.582, 4.357, 8.838], [0.354, 4.46, 6.606], [0.309, 8.722, 11.41], [4.675, 0.869, 5.122], [4.265, 4.461, 6.29], [9.608, 0.41, 11.363], [3.661, 10.243, 5.726], [2.645, 5.753, 9.126], [8.454, 5.859, 7.013], [1.411, 6.615, 12.234], [5.608, 1.663, 7.458], [5.401, 3.672, 12.67], [6.298, 7.531, 6.71], [4.072, 4.152, 19.073], [6.149, 1.891, 24.9], [7.162, 8.693, 21.398], [4.711, 1.89, 23.374], [6.028, 8.587, 18.206], [9.966, 5.385, 23.37], [5.823, 10.639, 23.088], [8.594, 5.384, 24.838], [3.297, 7.145, 22.895], [9.961, 1.889, 23.371], [9.616, 5.223, 21.236], [4.709, 8.891, 23.38], [3.295, 10.643, 22.892], [7.296, 10.638, 24.472], [8.556, 3.63, 22.887], [2.172, 5.036, 16.302], [7.299, 7.138, 24.473], [7.3, 3.635, 24.47], [1.502, 10.601, 19.33], [9.135, 9.954, 15.9], [3.338, 8.895, 24.852], [8.305, 7.208, 20.726], [1.428, 3.479, 19.339], [8.549, 7.14, 22.888], [3.041, 10.643, 20.773], [8.087, 10.298, 20.875], [0.897, 8.89, 24.899], [7.101, 5.528, 20.605], [2.046, 7.14, 24.477], [8.205, 3.562, 20.859], [5.832, 3.638, 23.079], [0.84, 5.476, 17.844], [4.995, 6.998, 19.385], [2.992, 3.609, 20.775], [0.583, 3.637, 23.079], [6.155, 5.386, 24.9], [0.358, 1.743, 19.513], [2.29, 7.635, 19.068], [8.608, 7.702, 14.728], [2.048, 3.637, 24.474], [1.409, 3.199, 16.018], [4.389, 9.008, 21.183], [0.576, 7.139, 23.086], [6.874, 9.809, 16.695], [0.574, 10.641, 23.086], [3.355, 7.337, 20.766], [2.044, 10.641, 24.476], [8.59, 8.89, 24.843], [10.117, 6.895, 19.524], [8.424, 0.694, 17.273], [3.339, 1.89, 24.849], [3.304, 3.636, 22.891], [4.833, 6.724, 15.205], [5.824, 7.14, 23.089], [0.903, 5.387, 24.9], [9.96, 8.89, 23.372], [4.715, 5.387, 23.376], [5.758, 7.344, 16.808], [-0.156, 1.677, 17.389], [8.521, 2.192, 15.828], [8.546, 10.64, 22.886], [9.447, 3.814, 19.217], [1.936, 1.845, 21.054], [6.15, 8.889, 24.902], [6.667, 1.898, 17.932], [0.79, 8.847, 17.475], [0.897, 1.893, 24.901], [9.694, 2.009, 21.168], [0.621, 8.748, 19.586], [4.052, 4.805, 15.934], [3.343, 5.388, 24.844], [8.589, 1.884, 24.845], [6.322, 3.448, 19.944], [10.098, 3.415, 14.038], [8.086, 10.156, 13.448], [6.115, 5.425, 14.518], [9.71, 8.923, 21.139], [3.526, 6.913, 13.71], [6.357, 5.08, 17.889], [0.434, 8.916, 14.318], [4.523, 1.971, 21.228], [5.784, 1.609, 19.554], [2.579, 8.651, 17.148], [1.763, 5.438, 20.706], [-0.07, 2.28, 15.5], [4.016, 9.331, 18.016], [5.996, 8.477, 14.524], [7.627, 9.108, 14.926], [2.994, 6.997, 16.532], [4.347, 5.366, 21.249], [6.406, 10.367, 19.507], [0.495, 0.896, 14.646], [0.318, 5.129, 19.539], [1.899, 8.88, 21.154], [6.216, 3.51, 15.997], [5.563, 5.213, 19.421], [7.178, 1.638, 20.999], [9.209, 0.238, 19.135], [4.126, 1.13, 19.071], [7.731, 7.956, 18.973]]}, "run_times": ["melt and quench of 2 cells with the learned potential PET-MAD, 64 runs (172 atoms): 2,326 to 5,954 s each on 4 vCPUs (AMD EPYC, Intel Xeon).", "r²SCAN relaxation, 128 runs (172 atoms): 147 to 1,812 s each on 16 vCPUs (AMD EPYC, Intel Xeon).", "HSE06 single point, 4 runs (172 atoms): 486 to 867 s each on 16 vCPUs (AMD EPYC, Intel Xeon)."]}